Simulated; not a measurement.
{"formula": "Tl2Ce2US6", "space_group": "C2/m", "property": "magnetic ordering temperature, exchange couplings and magnons", "method": {"name": "r²SCAN linear response, with a classical Monte Carlo", "program": "The DFT code and UppASD 6.0.2", "known_error": "Our tests had too few crystals with such spins to give its error."}, "notes": ["These values belong to the calculated collinear order, which may well not be the real one, and another order would have others.", "Because of the f moments of Ce and U, none of the figures below is given as a value.", "The spins are turned slightly, with all the electrons free to relax, and the energy is mapped on E = −Σ J e·e over pairs of unit vectors, so a positive J favours parallel spins.", "The response is on a k-mesh of 60 points, with 232 empty bands and a smearing of 0.05 eV.", "The Curie–Weiss temperature is much rougher than an ordering temperature, and can have the wrong sign where couplings compete.", "The remaining notes are on the crystal's structure and ground state.", "r²SCAN leaves the 4f electron of trivalent Ce at the Fermi level, which can make an insulator a metal. A partly filled 4f shell has several states in r²SCAN, and a calculation can end in one that is up to 0.1 eV per atom above the lowest.", "A partly filled 5f shell has several states in r²SCAN, and a calculation can end in one that is up to 0.1 eV per atom above the lowest, with another gap and another ranking of the magnetic orders.", "The ground state's moments on uranium are the spins alone, without the orbital moments that spin–orbit coupling brings. The real moments on uranium, and their order, may be quite different, or they may vanish.", "r²SCAN puts the filled 5f levels of uranium too high and the empty ones too low, so the real gap may be much wider than r²SCAN's.", "r²SCAN+rVV10 can choose the wrong magnetic order, or give one to a crystal that really has none."], "caution": "Some of these results are doubtful; see the notes after them.", "structure": {"cell": {"a": 7.2, "b": 12.456, "c": 7.719, "beta": 108.42}, "sites": [["Tl", "4g", 0, 0.1696, 0], ["Ce", "4h", 0, 0.3338, 0.5], ["U", "2c", 0, 0, 0.5], ["S", "4i", 0.2467, 0, 0.2979], ["S", "8j", 0.2258, 0.1614, 0.6992]], "relaxed_in": "r²SCAN+rVV10", "starting_structure": "a calculated one from the Alexandria database"}, "values": {"neel_temperature_K": null}, "ground_state": {"method": "r²SCAN+rVV10", "program": "dft", "energy_above_hull_meV_per_atom": 74, "magnetic_order": "antiferromagnetic"}, "notes_on_the_results": {"notes": ["In this calculation it is an insulator, with a gap of 0.33 eV. That is judged on a k-mesh, between whose points so narrow a gap may close. Its spins are Ce 1.00 and U 2.00 μB, with what they induce around them. Spin–orbit coupling is left out, and the functional describes the f moments of Ce and U badly, so what follows may be far from the truth.", "The chief couplings in meV, each with the first atom's number of such neighbours and how their spins lie: Ce–Ce +0.07 (1 at 4.14 Å, opposed), +0.23 (2 at 4.16 Å, half opposed), +0.06 (6 at 7.20 Å, 67% opposed); Ce–U +1.80 (1 at 4.15 Å, parallel), +0.56 (2 at 4.15 Å, half opposed); U–U −0.27 (2 at 7.20 Å, opposed), +0.02 (4 at 7.20 Å, half opposed), −0.04 (2 at 7.72 Å, opposed).", "All of one atom's couplings add up to: Ce +1.18, U +3.51 meV. In such a sum each counts as positive where it favours this order. The model fades them out between 7 and 14 Å, and each sum is of the faded ones, though the chief couplings are given whole. Pairs that the crystal's symmetry relates have different couplings in this order, which no Heisenberg model on a rigid lattice would give. One cause may be that the order strains the cell, so that the pairs' lengths differ from those listed by up to 0.02 Å. The couplings are therefore averaged, and then add up to: Ce +1.51, U +3.52 meV. In the model, parallel spins lie 1.1 meV per spin below this order, with the structure held.", "Cooled in UppASD, the model ends in another collinear order, 1.1 meV per spin below this order. That gain is 50.8% of the cooled state's energy. In that state the Ce–U pairs at 4.15 Å that are opposed in this order have a mean cosine of +1.00, and the Ce–Ce pairs at 7.20 Å that are opposed in this order have a mean cosine of +1.00. That is for the averaged couplings. With those that were calculated, a small turn lowers this order's energy markedly, so a canted state or another order may lie lower.", "In a classical Monte Carlo (UppASD) the cooled state orders at 9.1 K, against 18 K in mean field. That state isn't the collinear order that was calculated. Couplings from small turns may not hold so far from the calculated order, so they suggest only that turning some spins would lower it. In one direction its order has next to no stiffness, since its layers or chains are hardly coupled or since couplings cancel, and a lone layer or chain of such spins never quite orders. So the Monte Carlo's figure is only an estimate: the temperature at which the order spreads across the finite sample that was simulated, or across one of its layers. Whether and where the real crystal orders would depend on its anisotropy and on quantum fluctuations, which are left out. The Curie–Weiss temperature is +15 K for these classical spins.", "In our tests this response put near neighbours' couplings up to about 4 meV too far in favour of the order that it started from. With couplings as weak as these, that can decide whether the order is stable, and raise its temperature and its magnons' energies and speeds.", "With the same couplings, quantum spins that all had one S would have mean-field and Curie–Weiss temperatures (S + 1)/S times as large as these classical ones. But the model's moments differ in size, and if the real spins do too, no such factor holds.", "The remaining notes are on the crystal's structure and ground state.", "In its magnetic order, a distortion strains the crystal by up to 0.3%, which is averaged out in the structure that is given."]}, "run_times": {"this_property": ["r²SCAN single point (22 atoms, 24 k-points, spin-polarised, light settings): 31 s on 16 vCPUs (Intel Xeon).", "r²SCAN single point with exchange couplings (22 atoms, 60 k-points, spin-polarised): 30 min on 32 vCPUs (Intel Xeon).", "UppASD, classical Heisenberg Monte Carlo temperature scan with the model's ground state (6 spins and 270 couplings per cell, supercells of some thousands of spins): 33 s on 16 vCPUs (AMD EPYC).", "Together these used 16 vCPU-hours."]}}